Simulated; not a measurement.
{"formula": "Ba4CaH10", "space_group": "R-3m", "property": "effective masses", "method": {"name": "r²SCAN without spin–orbit coupling or phonons, as the bare bands' conductivity masses, averaged over each edge's carriers at 300 K", "program": "The DFT code and BoltzTraP2 26.3.1", "known_error": "In our tests against HSE06 with spin–orbit coupling, r²SCAN's mean masses were 8% off for the electrons of 12 semiconductors and 13% off for the holes of nine, which were mostly too light."}, "notes": ["A carrier's mass is the harmonic mean over directions.", "The distance to the next band is the least at one k-point, among the states within 0.1 eV of the edge.", "Coordinates of k are in the reciprocal axes of the conventional cell."], "structure": {"cell": {"a": 4.374, "c": 53.047}, "sites": [["Ba", "6c", 0, 0, 0.2016], ["Ba", "6c", 0, 0, 0.395], ["Ca", "3a", 0, 0, 0], ["H", "6c", 0, 0, 0.0434], ["H", "6c", 0, 0, 0.1499], ["H", "6c", 0, 0, 0.2536], ["H", "6c", 0, 0, 0.3447], ["H", "6c", 0, 0, 0.4471]], "relaxed_in": "r²SCAN", "starting_structure": "a calculated one from the Alexandria database"}, "values": {"electron_mass_mₑ": 0.59, "electron_masses_by_direction_mₑ": {"in the ab plane": 0.54, "along c": 0.71}, "electron_density_of_states_mass_mₑ": 1.2, "effective_density_of_conduction_states_at_300_K_per_cm3": 3.5e+19, "conduction_bottom_at": "zone-boundary point k = (0, 0.5, 1)", "distance_to_the_next_conduction_band_eV": 0.28, "hole_mass_mₑ": 0.75, "hole_masses_by_direction_mₑ": {"in the ab plane": 0.57, "along c": 1.9}, "hole_density_of_states_mass_mₑ": 0.7, "effective_density_of_valence_states_at_300_K_per_cm3": 1.5e+19, "valence_top_at": "Γ", "distance_to_the_next_valence_band_eV": 0.79}, "ground_state": {"method": "r²SCAN", "program": "dft", "energy_above_hull_meV_per_atom": 66, "magnetic_order": "none"}, "notes_on_the_results": {"notes": ["The remaining notes are on the crystal's structure and ground state.", "At its size, the gap in r²SCAN is typically 20 to 40% too narrow, by our tests, and can be under half the real one."]}, "run_times": {"this_property": ["r²SCAN single point with band energies (15 atoms, 49 k-points, bands at 28 k-points): 9 s on 4 vCPUs (Intel Xeon).", "r²SCAN single point with band energies, 5 runs (15 atoms, 49 k-points): from 5 s (bands at 320 k-points) to 14 s (bands at 221 k-points) on 16 vCPUs, summing to 46 s.", "BoltzTraP2, band interpolation and Boltzmann transport (15 atoms, 3 bands, 388 irreducible k-points): 7 s on 4 vCPUs (AMD EPYC).", "Together these used 13 vCPU-minutes."]}}